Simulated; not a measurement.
{"formula": "RbBaUI6", "space_group": "P-31c", "property": "magnetic ground state among collinear orders", "method": {"name": "r²SCAN+U (U = 1 eV on uranium)", "program": "dft", "known_error": "On oxides and halides of Ce and uranium we have tested it on only two measured magnets, which are too few to give its error."}, "notes": ["The moments are spins alone, and a site's is that within a sphere whose radius is about 0.4 of its atom's shortest bond.", "The values with spin–orbit coupling rest on a further run, with no atom moved and the spins started along c. All the others leave it out. A small change in an actinide's spin doesn't show that the coupling matters little.", "The moments on uranium are the spins alone, without the orbital moment, which opposes the spin and is usually as large or larger. The real moments on uranium, and their order, may be quite different, or they may vanish.", "This is the lowest state found from seven collinear starts.", "In our tests on UO₂, CeO₂ and CeF₃, the gap in r²SCAN+U was about 1 to 3 eV too narrow (against the measured gaps in Chen and Kaltsoyannis, J. Phys. Chem. C 126, 11426, 2022; Lukens et al., Chemical Science, 2023; and Itoh et al., Journal of Luminescence, 2009).", "With spin–orbit coupling a gap in r²SCAN+U is usually too narrow, so it needn't be nearer the real one than the gap without."], "caution": "Some of these results are doubtful; see the notes after them.", "structure": {"cell": {"a": 8.6, "c": 15.249}, "sites": [["Rb", "2b", 0, 0, 0], ["Ba", "2c", "1/3", "2/3", 0.25], ["U", "2d", "2/3", "1/3", 0.25], ["I", "12i", 0.0263, 0.3769, 0.6293]], "relaxed_in": "r²SCAN+U (U = 1 eV on uranium)", "starting_structure": "a calculated one from the Alexandria database"}, "values": {"magnetic_order": "ferromagnetic", "kind_of_order_is_decided_in_this_method": false, "net_moment_μB_per_formula_unit": 3.0, "magnetisation_T": 0.072, "site_moments_μB": {"U": 2.87}, "with_spin_orbit": {"sizes_of_spin_moments_μB": {"U": 2.76}, "net_spin_moment_μB_per_formula_unit": 2.9}, "without_it_on_the_same_k_points": {"sizes_of_spin_moments_μB": {"U": 2.87}, "net_spin_moment_μB_per_formula_unit": 3.0}}, "ground_state": {"method": "r²SCAN+U", "program": "dft", "energy_above_hull_meV_per_atom": 33}, "notes_on_the_results": {"notes": ["The magnetic order is undecided, since the lowest states are too close to rank with confidence. One of them has opposed spins and no net moment, and the values are for another. The spins lie 8.6 Å or more apart and hardly couple, so they would be paramagnetic at all but the lowest temperatures.", "The electrons with a U may settle in several states, and this is the lowest that a search found in this cell.", "The ground state's band edges weren't searched for again with spin–orbit coupling, so its gap with that may be too wide."]}}